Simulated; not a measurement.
{"formula": "CrWO4", "space_group": "Cmmm", "property": "Bader charges", "method": {"name": "r²SCAN+U (U = 1 eV on Cr and 3 eV on W), with Bader's analysis of the density", "program": "our DFT code", "known_error": "In our tests on over 100 crystals, our DFT code's and VASP's mean charges of an element differed by 0.01 e in the median, and by about 0.3 e at most, in perchlorates, where our DFT code's match a calculation with all the electrons."}, "notes": ["A Bader charge is not an oxidation state: in a salt it's usually smaller, and in an alloy it also counts how the atoms share the space.", "Our own script averages the atoms' charges, and gives any maximum of the density on a bond between two like atoms of a non-metal or metalloid to those atoms.", "The values leave out spin–orbit coupling.", "The remaining notes are on the crystal's structure and ground state.", "The gap in r²SCAN+U may be too narrow, but a U on Mo or W can also open a gap in a crystal that is really a metal.", "The magnetic orders were compared without spin–orbit coupling, which is strong on W, and can change which is lowest.", "r²SCAN+U can choose the wrong magnetic order, or give one to a crystal that really has none."], "caution": "The crystal's structure or ground state is in some doubt; see the notes after the results.", "values": {"mean_charges_e": {"Cr": 1.94, "W": 2.91, "O": -1.21}, "mean_basin_volumes_Å3": {"Cr": 7.8, "W": 9.7, "O": 11.7}}, "structure": {"cell": {"a": 6.372, "b": 6.498, "c": 3.097}, "sites": [["Cr", "2a", 0, 0, 0], ["W", "2c", 0.5, 0, 0.5], ["O", "4h", 0.2002, 0, 0.5], ["O", "4i", 0, 0.3037, 0]], "relaxed_in": "r²SCAN+U (U = 1 eV on Cr and 3 eV on W)", "starting_structure": "a calculated one from the Materials Project"}, "ground_state": {"method": "r²SCAN+U", "program": "our DFT code", "energy_above_hull_meV_per_atom": 12, "magnetic_order": "ferrimagnetic"}, "notes_on_the_results": {"notes": ["The remaining notes are on the crystal's structure and ground state.", "The crystal's relaxation began in space group Fmmm with 24 atoms in the primitive cell, and ended within 0.03 Å of the higher symmetry of space group Cmmm.", "The crystal lies 12 meV per atom above another structure of this formula, one from the Materials Project in space group Cmmm too, with much the same sites.", "Against the structure on which the magnetic orders were first compared, the lowest one's relaxation shifts atoms by up to 0.10 Å.", "A U works against bonds between atoms of Mo or W, and favours moments in their place. In this crystal, atoms of Mo or W have moments, and their polyhedra share edges or faces. Not all such neighbours really bond. But if these do, their moments, their couplings and the gap may be false, and a form with shorter bonds may be more stable. An oxide may also seem much more stable than it is: of 36 with such moments, the U lowered the energy above the hull in 28, and by over 100 meV per atom in 11."]}, "run_times": {"this_property": ["Our DFT code, r²SCAN+U single point with Bader charges (24 atoms, 160 k-points, spin-polarised): 33 s on 16 vCPUs (AMD EPYC)."]}}